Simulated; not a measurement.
{"formula": "Y2PdAu3", "space_group": "Pmm2", "property": "electric field gradients and quadrupole couplings", "method": {"name": "r²SCAN", "program": "our DFT code", "known_error": "These runs use's own PAW data, which differ from the ground state's."}, "notes": ["The gradients are for atoms at rest. Vzz is the tensor's principal value of largest size. A coupling is the size of eQVzz/h, for the isotope's tabulated quadrupole moment Q (Stone, IAEA, INDC(NDS)-0833, 2021). A site's number counts its element's sites in the structure's order.", "Spin–orbit coupling is left out, which can move the gradients at and beside Au. In our tests it moved some heavy elements' by next to nothing, and Bi's in Bi₂Se₃ by over half."], "caution": "Some of these results are doubtful; see the notes after them.", "values": {"sites": {"Y1": {"Vzz_1e21_V_per_m2": 3.75, "asymmetry": 0.26}, "Y2": {"Vzz_1e21_V_per_m2": 5.64, "asymmetry": 0.3}, "Pd": {"Vzz_1e21_V_per_m2": -12.7, "asymmetry": 0.54, "isotope": "105Pd", "quadrupole_coupling_size_MHz": 203, "highest_NQR_line_MHz": 57.9}, "Au1": {"Vzz_1e21_V_per_m2": -33.0, "asymmetry": 0.94, "Vzz_axis": "along c (towards a neighbouring Pd)", "isotope": "197Au", "quadrupole_coupling_size_MHz": 436, "highest_NQR_line_MHz": 248}, "Au2": {"Vzz_1e21_V_per_m2": 32.8, "asymmetry": 0.79, "Vzz_axis": "along a", "isotope": "197Au", "quadrupole_coupling_size_MHz": 433, "highest_NQR_line_MHz": 238}, "Au3": {"Vzz_1e21_V_per_m2": 31.2, "asymmetry": 0.77, "Vzz_axis": "along a", "isotope": "197Au", "quadrupole_coupling_size_MHz": 413, "highest_NQR_line_MHz": 226}}}, "structure": {"cell": {"a": 3.534, "b": 4.145, "c": 8.867}, "sites": [["Y", "1a", 0, 0, 0], ["Y", "1b", 0, 0.5, 0.4768], ["Pd", "1c", 0.5, 0, 0.3435], ["Au", "1c", 0.5, 0, 0.6443], ["Au", "1d", 0.5, 0.5, 0.1525], ["Au", "1d", 0.5, 0.5, 0.8421]], "relaxed_in": "r²SCAN", "starting_structure": "a guess, made by putting other elements into a known structure and scaling its cell"}, "ground_state": {"method": "r²SCAN", "program": "our DFT code", "energy_above_hull_meV_per_atom": 102, "magnetic_order": "none"}, "notes_on_the_results": {"notes": ["By Löwdin's projections in our DFT code, Au1's d orbitals hold 9.67 electrons, and dxy + dx²−y² − (dxz + dyz)/2 − dz² is +0.02, with z along the axis of Vzz; Au2's d orbitals hold 9.64 electrons, and dxy + dx²−y² − (dxz + dyz)/2 − dz² is −0.02, with z along the axis of Vzz; Au3's d orbitals hold 9.66 electrons, and dxy + dx²−y² − (dxz + dyz)/2 − dz² is −0.02, with z along the axis of Vzz. These counts move charge from anions to cations, so they compare only between sites with like neighbours, and to about 0.03 electron. A positive imbalance makes Vzz more positive, but uneven p orbitals, which aren't counted, often outweigh it.", "The gradient at Pd is what is left of large parts that cancel. In our repeats of gradients over 0.3 × 10²¹ V/m² that passed our other checks, our DFT code's and VASP's sizes differed by over a quarter at 3 of 36 sites of Pd.", "The gradient at Au1, Au2 and Au3 is less sure than the known error says. Those of linear gold(I) were 11 to 38% too small, and those of square-planar gold(III) up to 1.9 mm/s off, most of all where the measured one is near zero.", "At Y1, Y2 and Pd, a coarser mesh of k-points may change the gradient by up to a quarter, or by 0.04 × 10²¹ V/m² where it is small.", "Where the asymmetry is near 1, Vzz's sign and axis say little.", "The remaining notes are on the crystal's structure and ground state.", "The crystal's relaxation moved far from the starting structure."]}, "run_times": {"this_property": ["Our DFT code, r²SCAN single point with electric field gradients (6 atoms, 3,060 k-points): 1.7 min on 4 vCPUs (Intel Xeon).", "Our DFT code, r²SCAN single point with electric field gradients on a coarser k-mesh as a check (6 atoms, 1,430 k-points): 99 s on 4 vCPUs (Intel Xeon).", "Our DFT code, r²SCAN single point (6 atoms, 640 k-points): 29 s on 4 vCPUs (AMD EPYC).", "Together these used 15 vCPU-minutes."]}}